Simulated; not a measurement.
{"formula": "La2CoCu3As4", "space_group": "P-4m2", "property": "band gap", "method": {"name": "HSE06, without phonons or spin–orbit coupling", "program": "dft", "known_error": "In our tests HSE06 closed several narrow gaps, of up to 0.3 eV, and an optical one of 0.75 eV. A zero can also be false where the real crystal has a lower symmetry."}, "notes": ["The run keeps the crystal's symmetry, so it could miss a gap that needs orbitals or charges to order.", "The remaining notes are on the crystal's structure and ground state.", "r²SCAN puts the magnetic metals Cr, Fe and Co too low in energy beside many of their compounds, so one that has been made can seem unstable, most of all where that element is among its competing phases.", "r²SCAN can give a metal moments that are too large, or that the real one lacks, and can choose the wrong order."], "caution": "The crystal's structure or ground state is in some doubt; see the notes after the results.", "values": {"band_gap_eV": 0.0}, "structure": {"cell": {"a": 4.305, "c": 9.776}, "sites": [["La", "2g", 0, 0.5, 0.2445], ["Co", "1a", 0, 0, 0], ["Cu", "1b", 0.5, 0.5, 0], ["Cu", "2g", 0, 0.5, 0.6244], ["As", "1c", 0.5, 0.5, 0.5], ["As", "1d", 0, 0, 0.5], ["As", "2g", 0, 0.5, 0.8712]], "relaxed_in": "r²SCAN", "starting_structure": "a calculated one from the Alexandria database"}, "ground_state": {"method": "r²SCAN", "program": "dft", "energy_above_hull_meV_per_atom": 114, "band_gap_eV": 0.0, "magnetic_order": "antiferromagnetic"}, "notes_on_the_results": {"notes": ["The remaining notes are on the crystal's structure and ground state.", "In its magnetic order, a distortion shifts atoms by up to 0.01 Å, which is averaged out in the structure that is given."]}, "run_times": {"this_property": ["HSE06 single point with band energies (20 atoms, 56 k-points, bands at 10 k-points, spin-polarised): 4.1 min on 32 vCPUs (Intel Xeon).", "HSE06 single point (20 atoms, 56 k-points, spin-polarised): 3.4 min on 16 vCPUs (Intel Xeon).", "Together these used 3.1 vCPU-hours."]}}